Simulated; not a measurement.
{"film": "amorphous In–Ga–Zn oxide (In:Ga:Zn = 1:4:1)", "defect": "a proton", "series": "Protons in whole cells of amorphous In–Ga–Zn oxides, from film to film", "method": "Plane-wave PAW DFT in our DFT code, at the one k-point (¼, ¼, ¼) and at the film's own fixed lattice. r²SCAN found the structures, with the middle of a smooth cutoff at 330 eV in the searches and then at 540 eV. HSE06, DD-PBE0 and HISS are single points at those structures, at 510 eV. DD-PBE0 has 1/ε∞ = 0.294 of exact exchange, by the film's calculated ε∞, and HISS is a double range-separated hybrid. An even number of electrons was relaxed without spin, and then tested for a lower magnetic state in r²SCAN, but not in the hybrids. \"HSE06, relaxed\" has each structure converged again in HSE06. The search alone was at the k-point (½, ½, ½). A site is named by the metals about its O in the perfect film. The proton was relaxed from three starts on every O, and from more on the lower ones, with no anneal of the film. The hydride was relaxed in holes throughout the cell, and again about the lowest. A minimum or a hop wasn't kept if its atoms that move over 0.5 Å are 20 or more, and form a chain across the cell, and so join their own images. A glass can relax for good when it's disturbed. So at low or limiting minima the defect was undone and the film relaxed, and any gain of over 0.05 eV was added back there, and at each minimum that is nearer to that film than to the first. That test can miss a gain, so a low site may still owe some of its depth to one. It can also find a gain that a form hadn't taken, which puts that form too high. At −1, H was also searched throughout the cell as a hydroxyl beside two electrons that metals trap, mostly by drawing two metals together as the O between them made way. That search was at (¼, ¼, ¼), and passed over any form whose undoing left the glass itself lower. Each such form has its own correction for images. It had no hops, so how fast it arises is unknown. The table's energies are r²SCAN single points at 540 eV on the search's structures. An O's lowest minimum may also be one that the search for hops came upon, and the low sites were searched hardest. The cell's lowest were relaxed again at 540 eV. A linear fit of ours, of the hybrids' energies to interatomic distances, then picked any further minima of charge +1 that a hybrid might put under the lowest, and up to three of those were converged too. One was passed over if it lay in another relaxed film, or if its own or a neighbour's undoing showed a gain in r²SCAN, or by that fit one of over half its depth in a hybrid. No value is the fit's. A formation energy has the Fermi level at the same method's conduction edge, with the atoms at rest, counts O from ½O₂ and H from ½H₂, and has Kumagai and Oba's correction for a charge's images, as the mean over the cell's converged structures at that charge. The level is the Fermi level at which the lowest forms that were found at the two charges tie, wherever they lie in the cell. It's counted from that edge, so one in the gap is negative. Lengths, charges and harmonic wavenumbers are r²SCAN's. In, Ga and Zn count as bonded to O within 2.65, 2.35 and 2.5 Å, and to H within 2.45, 2.2 and 2.25. A bond to O is broken or made if it passes that by 0.15 Å on both sides.", "film's_making": "The film is modelled by 8 cubic, periodic and stoichiometric cells of 174 atoms, with no surface and no hydrogen of their own. A learned potential cooled each from a melt, at 10 K/ps from 1,900 to 700 K, at no pressure. r²SCAN relaxed the cells to zero pressure, though a cube keeps a shear stress of about 1 GPa, and aged them: it put a vacancy (neutral, and +2) or a proton at each O, or a hydride beside each metal atom, relaxed, undid that and relaxed again, and kept any form that was over 0.04 eV lower with no O–O or metal–metal bond. A wider search can still find lower ones. A sputtered or ALD film isn't made so, and its structure may differ.", "known_errors": "In six cells of different compositions, r²SCAN's search for the proton went on with more starts at every O and about 70% more hops, which lowered the lowest site in one, by 0.06 eV. An anneal by a learned potential, of 32 ps at up to 900 K, then led to a deeper site in two, by 0.12 and 0.18 eV (9 and 15% of the long-range barrier), or in all six, by up to 0.5, if changes that span the cell count. None of those cells was of lowered density. Some of a site's depth in a hybrid may be a gain of the film's that r²SCAN lacks. The remaining tests were of defects at single sites in such films. Forms in five compositions were relaxed again in cells eight times as large, in r²SCAN at the lower cutoff and with no new search. Some bare vacancies then gave their electrons to the band, and fell by 0.4 to 1.5 eV (30% of r²SCAN's gap or more), so the small cell can hold forms that a film wouldn't. They were all three neutral ones whose filled level lay within 0.3 eV of the conduction edge, three of 13 from there to 0.7, and seven of nine at +1 within 0.6, but none of 13 deeper forms. With electrons kept at the defect, 39 levels moved by 0.05 eV (root mean square; 4% of that gap), and 81 formation energies by 0.06, but 20 others, in which more than five atoms move over 0.5 Å, by 0.18 (15%). At the same structures, 16 r²SCAN levels differed in VASP by 0.04 eV, and 40 formation energies by 0.07 (root mean squares; 3 and 5% of the gap). From each method's conduction edge, 29 levels lay on average 0.57 eV higher in r²SCAN than in the RPA with G₀W₀'s edge, and 0.40 higher in HSE06 (19 and 14% of G₀W₀'s gap). DD-PBE0's and HISS's differed from the RPA's by 2 and 5% of it (root mean squares), though their gaps are 17% wider. Those tests were made before the hydroxyl was searched at −1. With about twice the starts its energy stayed within 0.05 eV at 17 of 24 sites, fell at six, by up to 0.3 eV (about 25% of r²SCAN's gap), and rose at one, by 0.4. A site then also starts from the whole cell's other minima, which lowered about one in eight, by a median of 0.3 eV and up to 1.2. Others may be missed by as much. In cells eight times as large, 20 forms with two electrons trapped beside one H were relaxed again too. Five of the nine whose filled level lay over r²SCAN's conduction edge or within 0.3 eV of it gave them to the band, but none of 11 deeper ones. With their electrons kept, their levels moved by 0.05 eV (root mean square; 3% of r²SCAN's gap). With the hydroxyl, 13 r²SCAN levels differed in VASP by 0.02 eV (2% of the gap), and 11 lay on average 0.57 eV over the RPA's, HSE06's 0.36 over, DD-PBE0's 0.04 under and HISS's 0.06 over (19, 12, 1 and 2% of G₀W₀'s gap). The correction for images puts its whole charge at the H, which by a model of two point charges lowers its level by about 0.02 eV.", "lab_check": "We found no measured thermodynamic level or formation energy of this defect in an amorphous film, so those and their trends with composition are unchecked. r²SCAN and HSE06 make H a shallow donor in crystalline ZnO, In₂O₃ and β-Ga₂O₃, as H or muonium is observed to be, while DD-PBE0 and HISS put its (+1/−1) level 0.3 eV under β-Ga₂O₃'s conduction edge. In dense amorphous InGaZnO₄ each method makes the lowest H⁺ stabler than the lowest H⁻ up to the conduction edge, in all eight cells, and in HSE06 no neutral atom was stable at any of 58 sites, as measured carriers and muons imply. A hydroxyl beside two trapped electrons, which was searched after that check, is stabler than the cell's lowest H⁺ at the edge in one of them in DD-PBE0 and HISS, and in none in r²SCAN or HSE06. With no bar set, H⁻'s filled level there (at the 50 or so sites where it stood out from the valence band) was on average 27% shallower in HSE06 than a measured state that grows with H but may be OH's, and 3 to 6% deeper in HISS and DD-PBE0. Five of hydrogen's harmonic wavenumbers in crystalline ZnO and In₂O₃ were 5.3% from measured ones in r²SCAN (root mean square, with the stretches' anharmonicity taken out), which just misses our bar of 5%. HSE06's gap of amorphous InGaZnO₄ is 21% under measured ones, and DD-PBE0's and HISS's are 8 to 9% over.", "cell": {"name": "cell 6", "atoms": "In12 Ga48 Zn12 O102", "side_Å": 13.08, "film's_density_g/cm³": 5.53, "defects_per_cm³": "4e+20"}, "table_in_r²SCAN": {"columns": "the O and its metals; and at its lowest minimum, H's distances to that O and to the next in Å, the furthest move of an atom of the film in Å, and the energy. Energies are in eV, over the table's lowest.", "rows": ["72 In2Ga 0.994 1.73 0.6 1.02", "73 Ga3 0.980 2.20 0.5 1.59", "74 Ga2Zn 1.011 1.74 0.4 0.74", "75 In2Ga 0.966 2.43 1.0 0.32", "76 Ga2Zn 0.980 1.86 0.3 0.70", "77 InGaZn 0.987 2.12 0.6 0.99", "78 Ga3 0.986 1.92 0.5 1.80", "79 Ga2Zn 0.978 2.27 0.8 1.13", "80 Ga3 0.976 2.05 0.6 0.94", "81 Ga2Zn 0.985 1.93 0.8 1.02", "82 InGaZn 0.988 1.68 1.2 0.68", "83 Ga3 1.051 1.45 1.1 0.63", "84 In2Ga 0.977 1.93 0.2 1.45", "85 InGaZn 0.970 2.35 0.3 0.00", "86 Ga2Zn 0.974 2.10 1.4 0.63", "87 Ga2Zn 0.969 2.61 0.3 1.16", "88 Ga2Zn2 0.980 2.06 0.4 1.59", "89 InGaZn 0.974 1.96 0.2 0.83", "90 Ga3 0.982 2.32 0.3 1.71", "91 InGa2 0.985 1.83 1.1 1.26", "92 Ga2Zn 0.978 1.64 0.9 0.96", "93 Ga3 1.018 1.54 0.4 0.79", "94 InGaZn 0.990 1.81 2.0 0.60", "95 Ga3 0.971 2.25 1.2 0.59", "96 In2GaZn 0.977 2.02 0.8 1.10", "97 In2Ga 0.970 2.47 0.4 1.16", "98 Ga3Zn 0.979 1.92 0.5 0.49", "99 Ga3 1.014 1.58 1.1 0.57", "100 InGaZn 1.005 1.67 0.4 0.89", "101 Ga2Zn 0.997 1.71 0.2 0.83", "102 Ga2Zn 0.982 1.93 0.9 1.22", "103 InGa2 0.979 1.88 0.6 0.61", "104 InGaZn2 0.976 1.83 0.7 0.94", "105 InGa2 1.003 1.61 1.2 0.92", "106 In2Ga 0.968 2.05 1.3 0.70", "107 In2Ga2 0.990 1.89 1.2 0.98", "108 Ga2Zn 0.972 2.62 0.2 1.49", "109 InGa2 0.978 2.35 0.4 1.53", "110 Ga2Zn 0.984 1.70 1.1 0.77", "111 Ga3 0.993 1.74 0.2 1.73", "112 InGa2 0.991 1.90 0.9 1.01", "113 InGaZn 0.974 2.01 0.3 0.86", "114 InGa2 0.974 2.31 1.2 0.24", "115 Ga2 0.988 1.79 1.5 0.59", "116 InGa2 1.047 1.49 1.4 1.27", "117 Ga3 1.007 1.74 0.7 0.34", "118 InGa2 0.996 1.68 0.3 0.73", "119 Ga2Zn 0.984 2.13 0.4 0.99", "120 InGa2 0.998 1.83 0.3 1.78", "121 Ga3 0.982 2.04 0.5 1.08", "122 Ga2Zn 0.968 2.58 0.6 1.10", "123 Ga3 1.009 1.68 0.5 0.27", "124 Ga2Zn 0.969 2.40 0.7 1.27", "126 Ga2Zn 0.991 1.63 0.7 1.09", "127 InGa2 0.988 2.17 0.3 1.24", "128 InGa2 0.999 1.86 0.3 1.28", "129 InGa2 0.992 1.61 1.1 0.40", "130 InGa2 0.997 1.82 0.5 1.10", "131 Ga3 1.022 1.58 0.3 1.67", "132 Ga2Zn2 0.973 2.50 0.8 1.63", "133 Ga2Zn 0.980 2.31 0.2 1.54", "134 Ga3 1.013 1.61 1.4 0.71", "135 InGa2 0.989 1.72 1.3 0.97", "136 InGaZn 0.969 2.39 0.3 0.77", "137 InGa2 0.983 1.89 0.3 0.88", "138 Ga2Zn 1.012 1.74 0.5 1.51", "139 Ga3 0.993 1.80 0.5 0.98", "140 InGaZn 0.969 2.22 0.8 0.92", "141 Ga2Zn 0.988 2.02 0.4 1.54", "142 InGa2 1.032 1.49 0.7 0.83", "143 Ga2Zn 0.974 2.26 0.5 0.93", "144 GaZn2 0.974 2.44 0.2 0.83", "145 Ga3 0.972 2.54 0.6 0.52", "146 Ga3 1.005 1.90 0.4 1.58", "147 InGa3 1.015 1.57 0.7 1.92", "148 InGa2 0.973 2.40 0.5 1.16", "149 Ga3Zn 0.971 2.10 0.4 1.32", "151 InGa2Zn 0.980 1.94 0.6 1.40", "152 In2Ga 0.974 2.06 1.2 1.00", "153 In2Ga2 0.993 1.64 0.9 1.44", "154 InGa2 0.998 1.96 0.5 1.49", "155 InGa2 0.978 2.10 1.3 1.12", "156 Ga3 0.981 2.07 0.5 1.02", "157 Ga3 0.972 2.53 1.1 1.35", "158 Ga2 0.987 1.91 0.6 0.51", "159 InGaZn 0.975 2.04 0.7 0.85", "160 Ga2Zn 0.978 2.15 0.3 1.60", "161 In2Ga 0.987 1.99 0.5 1.10", "162 InGa2 1.003 1.64 0.9 0.93", "163 Ga2Zn 0.992 1.65 0.6 1.03", "164 InGa2 0.996 1.77 0.2 0.21", "165 Ga3 0.997 1.60 1.2 0.77", "166 InGa2 1.003 1.64 0.5 0.71", "167 InGa2Zn 0.986 1.90 0.5 1.31", "168 InGaZn2 0.976 2.17 0.5 1.42", "169 InGa2Zn 0.999 1.65 0.7 0.95", "170 Ga2Zn 0.975 2.14 0.5 0.87", "171 Ga2Zn2 0.968 2.31 0.4 0.79", "172 InGa2 0.996 1.66 1.1 0.76", "173 In3 0.979 1.99 0.2 0.33"], "mean_eV": 1.01, "standard_deviation_eV": 0.4, "mean_by_metals_eV": {"InGaZn": "0.74 at 10 sites", "In2Ga": "0.96 at 7 sites", "InGa2": "0.98 at 23 sites", "Ga3": "1.03 at 20 sites", "Ga2Zn": "1.10 at 22 sites", "InGa2Zn": "1.22 at 3 sites", "Ga2Zn2": "1.33 at 3 sites"}}, "O_on_which_no_minimum_was_kept": {"Ga3": 1, "Ga2Zn": 1}, "cell's_gap_eV": {"r²SCAN": 1.68, "HSE06": 2.82, "DD-PBE0": 3.96, "HISS": 3.75, "HSE06, relaxed": 2.9}, "lowest_at_charge_+1": [{"site": "O 85 (InGaZn)", "its_metals_in_the_perfect_film_(and_how_many_O_each_has)": "Ga at 1.82 Å (4 O), Zn at 2.00 Å (4 O), In at 2.12 Å (6 O)", "hydrogen_is": "a hydroxyl", "hydrogen": [{"nearest_O_Å": 0.97, "next_O_Å": 2.35, "between_those_O_Å": 2.63, "nearest_O's_metals": "Ga at 1.89 Å (4 O), In at 2.35 Å (6 O), Zn at 2.38 Å (5 O)", "Bader_charge_e": 0.6}], "H's_wavenumbers_cm⁻¹": [3692, 969, 567], "film's_change": {"furthest_move": "Zn by 0.28 Å"}, "atoms_within_3.5_Å_xyz": "H 0.00 0.00 0.00; O 0.32 0.19 0.90; O 1.11 -2.06 -0.22; Ga 1.74 1.42 0.94; In 0.33 -2.00 1.76; O -2.58 -0.10 -0.75; O -0.69 0.25 -2.87; Ga -2.56 1.64 -0.04; Zn -0.63 1.51 2.64; O -1.51 2.54 1.17; O -1.77 -2.30 1.39; O 1.80 2.69 -0.35; Ga -2.75 -1.91 -0.21; In 3.01 -1.56 0.33; O -1.43 -2.71 -1.59; O 3.31 0.42 0.97", "formation_energy_eV": {"r²SCAN": -0.94, "HSE06": -0.69, "DD-PBE0": -0.22, "HISS": -0.33, "HSE06, relaxed": -0.67}}, {"site": "O 164 (InGa2)", "its_metals_in_the_perfect_film_(and_how_many_O_each_has)": "Ga at 1.85 Å (4 O), Ga at 1.94 Å (6 O), In at 2.19 Å (6 O)", "hydrogen_is": "a hydroxyl", "hydrogen": [{"nearest_O_Å": 0.997, "next_O_Å": 1.77, "between_those_O_Å": 2.75, "nearest_O's_metals": "Ga at 1.96 Å (4 O), Ga at 2.16 Å (6 O), In at 2.38 Å (6 O)", "Bader_charge_e": 0.64}], "H's_wavenumbers_cm⁻¹": [3132, 1120, 956], "film's_change": {"furthest_move": "O by 0.17 Å"}, "atoms_within_3.5_Å_xyz": "H 0.00 0.00 0.00; O -0.88 -0.24 0.40; O 1.72 0.24 -0.33; Ga -2.11 -1.12 -0.86; Ga -0.46 -1.18 2.29; O -1.64 -0.32 -2.44; Ga 2.30 -0.77 -1.82; O 1.51 -1.62 2.08; In -2.60 1.18 1.24; Ga 2.81 -0.86 1.09; Ga 2.54 1.90 -0.02; O 0.95 -2.12 -2.17; O 0.06 0.43 3.16; O -0.56 -2.90 1.45; O 1.18 0.22 -3.17", "formation_energy_eV": {"r²SCAN": -0.73, "HSE06": -0.49, "DD-PBE0": -0.02, "HISS": -0.15, "HSE06, relaxed": -0.46}}], "lowest_H⁻_at_charge_−1,_from_177_starts": [{"hydrogen_is": "H on metal", "hydrogen": [{"nearest_O_Å": 2.567, "its_metals": "In at 1.73 Å (4 O), In at 2.36 Å (5 O)", "Bader_charge_e": -0.38}], "H's_wavenumbers_cm⁻¹": [1715, 660, 504], "film's_change": {"furthest_move": "O by 1.23 Å", "move_over_0.5_Å": "2 O and 1 Ga", "bonds_broken": "1 In–O and 1 Ga–O", "bonds_made": "2 Ga–O"}, "atoms_within_3.5_Å_xyz": "H 0.00 0.00 0.00; In -0.45 1.67 0.00; In 0.12 -2.32 -0.42; Ga -1.39 -0.76 2.01; O -0.47 -1.20 -2.22; O 0.17 -0.09 2.59; O -1.42 -2.25 0.95; O 1.81 -2.12 0.84; O -2.67 0.40 1.42; Ga 1.75 -0.99 2.32; O 0.93 2.70 -1.20; O -1.93 1.99 -1.55; O 2.35 0.14 -2.49; O -1.42 2.86 1.38", "formation_energy_eV": {"r²SCAN": 0.23, "HSE06": 0.06, "DD-PBE0": -0.44, "HISS": -0.34, "HSE06, relaxed": 0.02}}, {"hydrogen_is": "H on metal", "hydrogen": [{"nearest_O_Å": 2.529, "its_metals": "Ga at 1.59 Å (3 O)", "Bader_charge_e": -0.44}], "H's_wavenumbers_cm⁻¹": [1759, 815, 644], "film's_change": {"furthest_move": "O by 1.98 Å", "move_over_0.5_Å": "2 O", "bonds_broken": "1 Ga–O", "bonds_made": "1 In–O and 2 Ga–O"}, "atoms_within_3.5_Å_xyz": "H 0.00 0.00 0.00; Ga -0.45 0.28 1.50; Ga -0.77 0.86 -1.88; O -2.26 0.81 -0.78; O 0.15 -1.40 2.23; O 0.86 1.32 2.27; O 0.56 2.13 -1.72; O -2.10 1.11 1.75; Ga 1.66 -2.05 1.39; O -0.36 -0.61 -2.92; O 1.75 -2.48 -0.38; Ga 2.57 0.97 1.71; O 2.42 -0.34 -2.32; O 2.96 1.73 0.09; O 3.03 -0.78 1.45; O -2.82 -1.60 1.25; Ga -3.39 0.07 0.80", "formation_energy_eV": {"r²SCAN": 0.64, "HSE06": 0.45, "DD-PBE0": -0.05, "HISS": 0.07, "HSE06, relaxed": 0.42}}], "level_(+1/−1)_with_H⁻_alone_at_−1,_from_the_conduction_edge_eV": {"r²SCAN": 0.58, "HSE06": 0.37, "DD-PBE0": -0.11, "HISS": -0.01, "HSE06, relaxed": 0.34}, "methods_agree_on_its_sign": false, "lowest_hydroxyls_beside_two_trapped_electrons_at_charge_−1,_from_365_starts": [{"hydrogen_is": "a hydroxyl", "hydrogen": [{"nearest_O_Å": 0.993, "next_O_Å": 1.66, "between_those_O_Å": 2.63, "nearest_O's_metals": "In at 2.08 Å (5 O), In at 2.16 Å (5 O)", "Bader_charge_e": 0.63}], "trapped_electrons": {"of_the_highest_filled_level": "In with 3 O has 23% (and gains 0.69 e), Ga with 3 O has 17% (and gains 0.49 e)", "closest_of_those_metals": "In–Ga at 2.54 Å, against 3.01 in the perfect film"}, "H's_wavenumbers_cm⁻¹": [3134, 1165, 863], "film's_change": {"furthest_move": "O by 2.91 Å", "move_over_0.5_Å": "5 O, 2 Ga and 1 In", "bonds_broken": "2 In–O and 3 Ga–O", "bonds_made": "1 In–O and 4 Ga–O"}, "atoms_within_3.5_Å_xyz": "H 0.00 0.00 0.00; O 0.04 -0.11 0.99; O -0.18 -0.25 -1.63; Ga -2.00 -0.45 -1.68; In 0.34 1.63 2.07; In 0.49 -2.17 1.46; In 1.61 -1.28 -1.96; O 2.66 0.35 -1.01; O 1.20 -2.65 -0.40; O 1.31 2.65 0.56; O -2.99 -0.62 -0.18; O 0.42 2.42 -1.95; Ga 2.17 2.17 -1.10; Ga -0.06 1.05 -3.16", "formation_energy_eV": {"r²SCAN": -0.18, "HSE06": -0.48, "DD-PBE0": -0.98, "HISS": -0.86, "HSE06, relaxed": -0.5}, "notes": ["It came from the search at a single site, whose runs are in that one's record.", "The film doesn't go back once this form is undone, but in r²SCAN stays 1.28 eV over where it began, which could hide a gain of its own."]}, {"hydrogen_is": "a hydroxyl", "hydrogen": [{"nearest_O_Å": 1.022, "next_O_Å": 1.51, "between_those_O_Å": 2.51, "nearest_O's_metals": "Ga at 1.84 Å (4 O), Ga at 2.06 Å (5 O)", "Bader_charge_e": 0.65}], "trapped_electrons": {"in_a_bond_whose_level_is_mixed_with_r²SCAN's_highest_valence_state,_or_lies_under_it": "In with 3 O (and gains 0.71 e), In with 3 O (and gains 0.47 e)", "closest_of_those_metals": "In–In at 2.77 Å, against 4.23 in the perfect film"}, "H's_wavenumbers_cm⁻¹": [2606, 1171, 948], "film's_change": {"furthest_move": "In by 1.68 Å", "move_over_0.5_Å": "1 In, 5 O and 3 Ga", "bonds_broken": "4 In–O and 2 Ga–O", "bonds_made": "1 In–O and 3 Ga–O"}, "atoms_within_3.5_Å_xyz": "H 0.00 0.00 0.00; O -0.61 0.66 0.50; O 0.62 -1.25 -0.58; Ga -1.43 -0.48 2.00; O 0.17 -1.50 2.19; Ga -0.42 2.20 1.48; Ga 1.09 -2.35 0.75; Ga 1.00 -1.07 -2.33; O 1.74 0.61 -2.36; O -2.77 -0.96 0.80; In 1.68 2.29 -1.16; O 2.87 1.24 0.29; O -1.31 1.29 2.84", "formation_energy_eV": {"r²SCAN": -0.19, "HSE06": -0.51, "DD-PBE0": -1.0, "HISS": -0.83, "HSE06, relaxed": -0.55}, "notes": ["The film doesn't go back once this form is undone, but in r²SCAN stays 0.24 eV over where it began, which could hide a gain of its own."]}, {"hydrogen_is": "a hydroxyl", "hydrogen": [{"nearest_O_Å": 0.965, "next_O_Å": 2.4, "between_those_O_Å": 2.92, "nearest_O's_metals": "Ga at 1.92 Å (5 O), In at 2.21 Å (6 O)", "Bader_charge_e": 0.58}], "trapped_electrons": {"of_the_highest_filled_level": "In with 3 O has 36% (and gains 0.96 e)"}, "H's_wavenumbers_cm⁻¹": [3759, 910, 480], "film's_change": {"furthest_move": "O by 1.36 Å", "move_over_0.5_Å": "2 O, 1 In and 1 Ga", "bonds_broken": "3 In–O and 2 Ga–O", "bonds_made": "1 In–O and 2 Ga–O"}, "atoms_within_3.5_Å_xyz": "H 0.00 0.00 0.00; O -0.26 0.24 -0.90; O 1.34 -2.00 0.09; Ga -0.60 2.11 -1.14; In -1.23 -1.47 -1.92; O 2.64 0.76 1.11; In 2.90 -0.72 -0.31; O 0.88 2.99 -0.12; O -0.69 -1.99 2.36; O -1.58 2.75 0.37; O -2.97 -1.13 -0.72; O -1.13 -3.11 -0.45; Ga 0.97 -2.74 1.81; In -2.42 -2.15 1.12", "formation_energy_eV": {"r²SCAN": -0.08, "HSE06": -0.29, "DD-PBE0": -0.74, "HISS": -0.52, "HSE06, relaxed": -0.42}, "notes": ["Converging it again in HSE06 moved an atom by 0.8 Å, to another structure, whose energy is the one given.", "The film doesn't go back once this form is undone, but in r²SCAN stays 0.10 eV over where it began, which could hide a gain of its own."]}, {"hydrogen_is": "a hydroxyl", "hydrogen": [{"nearest_O_Å": 0.97, "next_O_Å": 2.38, "between_those_O_Å": 2.65, "nearest_O's_metals": "Ga at 1.87 Å (4 O), In at 2.37 Å (6 O)", "Bader_charge_e": 0.61}], "trapped_electrons": {"of_the_highest_filled_level": "In with 4 O has 26% (and gains 0.67 e), Ga with 3 O has 20% (and gains 0.52 e)", "closest_of_those_metals": "In–Ga at 2.93 Å, against 3.54 in the perfect film"}, "H's_wavenumbers_cm⁻¹": [3685, 970, 531], "film's_change": {"furthest_move": "O by 3.47 Å", "move_over_0.5_Å": "4 O, 2 Ga and 1 Zn", "bonds_broken": "1 In–O, 4 Ga–O and 1 Zn–O", "bonds_made": "1 In–O, 6 Ga–O and 1 Zn–O"}, "atoms_within_3.5_Å_xyz": "H 0.00 0.00 0.00; O 0.29 0.19 0.91; O 1.11 -2.09 -0.16; Ga 1.70 1.41 1.04; O -2.53 -0.01 -0.54; In 0.33 -2.01 1.80; O -0.59 0.28 -2.66; Ga -2.46 1.76 0.31; O -1.76 -2.27 1.49; Ga -2.73 -1.85 -0.12; O 1.87 2.73 -0.18; O -1.40 -2.68 -1.49; Ga -0.94 -1.49 -2.88; In 3.00 -1.57 0.42; O 3.25 0.39 1.04; Zn -0.31 1.04 3.30; O -2.11 2.34 -1.47", "formation_energy_eV": {"r²SCAN": -0.01, "HSE06": -0.18, "DD-PBE0": -0.61, "HISS": -0.29, "HSE06, relaxed": -0.21}, "notes": ["The film doesn't go back once this form is undone, but in r²SCAN stays 0.93 eV over where it began, which could hide a gain of its own."]}], "that_level_with_the_lower_of_H⁻_and_a_hydroxyl_beside_two_trapped_electrons_eV": {"r²SCAN": 0.38, "HSE06": 0.09, "DD-PBE0": -0.39, "HISS": -0.27, "HSE06, relaxed": 0.06}, "methods_agree_on_that_one's_sign": false, "notes": ["The defect was undone at 75 minima of charge +1, and the film gained under 0.05 eV at each."], "run_times": ["rough r²SCAN relaxations of a search, in our DFT code, 179 runs (174 to 175 atoms): 77 to 2,351 s each on 4 vCPUs (AMD EPYC, Intel Xeon).", "r²SCAN single points at the search's sites, with the search for lower states, in our DFT code, 5 runs (175 atoms): 23 to 123 s each on one H100.", "r²SCAN relaxation and single point, in our DFT code, 14 runs (174 to 175 atoms): 175 to 819 s each on 8 vCPUs (AMD EPYC, Intel Xeon).", "single points in HSE06, DD-PBE0, HISS, with the search for lower states, in our DFT code, 22 runs (175 atoms): 41 to 55 s each on one H100.", "HSE06 relaxation and single point, in our DFT code, 6 runs (175 atoms): 23 to 28 s each on one H100.", "single points in HSE06, DD-PBE0, HISS, with the search for lower states, in our DFT code, 9 runs (174 to 175 atoms): 737 to 1,803 s each on 16 vCPUs (AMD EPYC, AMD EPYC 9755, Intel Xeon).", "HSE06 relaxation and single point, in our DFT code, 5 runs (174 to 175 atoms): 420 to 1,206 s each on 16 vCPUs (AMD EPYC, AMD EPYC 9755, Intel Xeon, Intel Xeon Platinum 8488C).", "single points in r²SCAN, HSE06, DD-PBE0, HISS, with the search for lower states, in our DFT code (174 atoms): 3,591 s on 32 vCPUs (AMD EPYC).", "single points in HSE06, with the search for lower states, in our DFT code (174 atoms): 40 s on one H100.", "the whole cell's rough r²SCAN force constants, by finite differences, in our DFT code, 3 runs (175 atoms): 9,090 to 13,602 s each on 4 vCPUs (AMD EPYC, Intel Xeon).", "the whole cell's rough r²SCAN force constants, by finite differences, in our DFT code, 21 runs (175 atoms): 139 to 210 s each on one H100.", "r²SCAN saddle search and single point, in our DFT code, 20 runs (175 atoms): 209 to 1,528 s each on 8 vCPUs (AMD EPYC, Intel Xeon).", "HSE06 saddle search and single point, in our DFT code, 18 runs (175 atoms): 30 to 69 s each on one H100.", "HSE06 saddle search and single point, in our DFT code, 2 runs (175 atoms): 873 to 967 s each on 16 vCPUs (AMD EPYC).", "the molecule H₂ in each method, in our DFT code (2 atoms): 68 s on one H200.", "r²SCAN force constants by finite differences, in our DFT code, 9 runs (175 atoms): 225 to 1,444 s each on 8 vCPUs (AMD EPYC, Intel Xeon)."]}